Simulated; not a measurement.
{"formula": "KNaTe", "space_group": "Pnma", "property": "lattice thermal conductivity", "of": {"temperature_K": 600}, "method": {"name": "the phonons' Boltzmann equation with three-phonon, four-phonon and isotope scattering, and wave-like tunnelling between branches, on forces from r²SCAN+rVV10", "program": "The DFT code, phono3py 4.13 and FourPhonon 1.3, with our own scripts for the force constants", "known_error": "In our tests near 300 K, some in PBEsol, crystals that were too anharmonic for this method or had imaginary modes came out at 0.3 to 4 times the measured value."}, "notes": ["Wavevectors q are in the reciprocal axes of the conventional cell.", "The values leave out spin–orbit coupling.", "The remaining notes are on the crystal's structure and ground state.", "The gap in r²SCAN+rVV10 is typically 20 to 30% too narrow, by our tests.", "With spin–orbit coupling a gap in r²SCAN+rVV10 is usually too narrow, so it needn't be nearer the real one than the gap without."], "caution": "Some of these results are doubtful; see the notes after them.", "values": {"conductivity_W_per_m_K": null}, "structure": {"cell": {"a": 8.497, "b": 5.112, "c": 9.17}, "sites": [["K", "4c", 0.0104, 0.25, 0.1895], ["Na", "4c", 0.1479, 0.25, 0.5753], ["Te", "4c", 0.2773, 0.25, 0.8959]], "relaxed_in": "r²SCAN+rVV10", "starting_structure": "a measured one from the Crystallography Open Database"}, "ground_state": {"method": "r²SCAN+rVV10", "program": "dft", "energy_above_hull_meV_per_atom": 0, "magnetic_order": "none"}, "notes_on_the_results": {"notes": ["The conductivity isn't settled, since in displacements as large as thermal motion's at 600 K the cubic forces are 36.8% of the harmonic ones, and we trust force constants of the lattice at rest only up to 30%. Its phonons' widths are on average 6.9% of their frequencies. The fitted force constants give no imaginary phonon.", "The solution itself came to 0.69 W/(m K), as a mean over directions. That and the figures below may be far off, and count as no values. In our tests, crystals that were too anharmonic mostly came out at 0.4 to 0.9 times their measured conductivities, but CuI at 4 times. The force constants were fitted to the forces in 118 randomly displaced supercells, with Born charges found by perturbation theory with r²SCAN.", "By direction, the solution came to 0.61 W/(m K) along a, 0.76 along b and 0.68 along c.", "The heat capacity is 1.24 MJ/(m³ K). In displacements as large as classical thermal motion's, the cubic forces are 37% of the harmonic ones. The strongest bonds set that figure, which says little of a loosely held atom. Over all the modes, most of which carry little heat, the phonons' widths are on average 6.9% of their frequencies, and would be 3.5% without four-phonon scattering. Four-phonon collisions make 18% of the scattering of those that carry the heat.", "Half of the heat is carried by phonons below 32 cm⁻¹, and nine tenths below 69, in a spectrum that reaches 191 and whose widest gap runs from 127 to 139. Half is carried by free paths of over 9.6 nm, in modes that hold 1.3% of the heat capacity. Half is carried by phonons that are faster than 1.7 km/s, and half by those that live longer than 5.4 ps. These medians follow whichever modes still carry the heat, so more scattering can raise them.", "By frequency, 24% of the heat is carried below 20 cm⁻¹, and from there, in steps of 10 cm⁻¹, the shares are 20, 19, 11, 8, 8, 4 and 1%, with 4% above 90. By branch, counted from the lowest at each wavevector, the first 6 carry 26, 20, 27, 5, 4 and 4%, and the other 30 together 14%.", "These are the 8 modes with the largest shares of the heat on this mesh of 637 wavevectors, each with its number of equivalent wavevectors, its frequency, speed and lifetime, and their joint share: branch 3 at q = (1/7, 0, 0), ×2, 18 cm⁻¹, 3.1 km/s, 32 ps, 3.6%; branch 3 at q = (0, 0, 1/7), ×2, 16 cm⁻¹, 3.0 km/s, 31 ps, 2.8%; branch 3 at q = (1/7, 1/13, 1/7), ×8, 31 cm⁻¹, 3.2 km/s, 7.5 ps, 2.6%; branch 3 at q = (0, 1/13, 0), ×2, 17 cm⁻¹, 3.3 km/s, 23 ps, 2.5%; branch 3 at q = (0, 1/13, 1/7), ×4, 26 cm⁻¹, 3.5 km/s, 11 ps, 2.4%; branch 1 at q = (1/7, 1/13, 0), ×4, 14 cm⁻¹, 1.8 km/s, 36 ps, 2.1%; branch 1 at q = (1/7, 0, 1/7), ×4, 14 cm⁻¹, 1.7 km/s, 33 ps, 1.9%; branch 3 at q = (1/7, 0, 1/7), ×4, 24 cm⁻¹, 3.0 km/s, 11 ps, 1.8%. The modes nearest Γ also stand for the longer waves that the mesh misses, so their shares, and those of the lowest frequencies, depend on the mesh. The four-phonon rates are sampled at random, so the lifetime and share of a mode that is scattered mostly that way can be far off.", "It would be 20% higher without four-phonon scattering, the same with one isotope of each element, and the same by relaxation times. Tunnelling between modes gives 18% of it, or 0.13 W/(m K), which is left out of the shares of the heat above. Our own correction for the longest sound waves, which phono3py's mesh samples poorly, gives 10% of the conductivity. In grains of 100 nm, whose walls scatter every phonon, it is 0.59 W/(m K), or 86% as much. That includes 0.13 W/(m K) of tunnelling, which was calculated again with the walls' scattering added to the modes' widths. Of the heat in those grains, tunnelling aside, half is carried below 37 cm⁻¹ and nine tenths below 71, and the lowest three branches carry 69%. With tunnelling, the conductivity within such a grain is 0.51 W/(m K) along a, 0.68 along b and 0.59 along c. Tunnelling isn't calculated again for the mean values without four-phonon scattering and with one isotope of each element, but is held at 0.13 W/(m K).", "By the fitted force constants, the lowest optical mode at Γ is 46 cm⁻¹, moving the atoms mostly along c, with 81% of its kinetic energy on Te and 13% on K; and the lowest mode of the waves that double the cell, at q = (1/2, 0, 0), is 31 cm⁻¹, moving the atoms mostly along c, with 71% of its kinetic energy on Te and 20% on K. Under 40 cm⁻¹ the fit can be off by tens of cm⁻¹, and can hide a weak instability. A mode can be low because its atoms are heavy, so these shares needn't show which atom is held most loosely.", "At 600 K its phonons are strongly damped. Heat then also shifts their frequencies, which is left out, and can change the value by a third or more.", "A separate calculation of its harmonic spectrum, by frozen waves, found no imaginary mode at its own wavevectors.", "The remaining notes are on the crystal's structure and ground state.", "An estimate puts this formula's other structure higher. It rests on a stored DFT result in the DFT code's r²SCAN, shifted by a fit to the scale of the DFT code's r²SCAN+rVV10. Only the shift depends on a structure that a learned potential relaxed."]}, "run_times": {"this_property": ["Drawing of randomly displaced supercells: 1 s on 4 vCPUs (AMD EPYC).", "r²SCAN+rVV10 single point, 122 runs: from 8 s (48 atoms, 4 k-points) to 38 s (60 atoms, 2×2×2 k-mesh) on 16 vCPUs (AMD EPYC), summing to 30 min.", "r²SCAN DFPT permittivity and Born charges with their ground state (12 atoms, 54 k-points, further k-points of its own for the field's response): 31 s on 16 vCPUs (AMD EPYC).", "phono3py and FourPhonon, phonon Boltzmann transport with three-phonon scattering and randomly sampled four-phonon processes, after a fit of force constants to given forces (12 atoms, 637 three-phonon q-points): 2.9 min on 16 vCPUs (AMD EPYC).", "Together these used 9.0 vCPU-hours."]}}